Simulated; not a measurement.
{"formula": "CdSO4", "space_group": "Pmn2_1", "property": "elastic stiffness", "method": {"name": "r²SCAN, from the stresses under strains of about 1% with the atoms relaxed, at 0 K", "program": "dft", "known_error": "In our tests of r²SCAN on semiconductors and insulators without moments, the bulk modulus was typically 6% from the measured one (167 crystals), and the shear modulus 4%, mostly too high (57)."}, "notes": ["The constants are the independent ones, in Voigt's notation, with x along a and y in the plane of a and b.", "The first three moduli are a polycrystal's, as Hill's means of Reuss's and Voigt's bounds, and they give the sound speeds and the Debye temperature. The hydrostatic bulk modulus is a single crystal's, in the limit of zero pressure. The minimum conductivity is Cahill's estimate of what vibrations alone would carry in the same solid fully disordered, at high temperature, and isn't the crystal's.", "An elastically stable crystal can still have unstable vibrations.", "The remaining notes are on the crystal's structure and ground state.", "The gap in r²SCAN is typically 20 to 30% too narrow, by our tests."], "structure": {"cell": {"a": 6.578, "b": 4.712, "c": 4.741}, "sites": [["Cd", "2a", 0, 0.1389, 0], ["S", "2a", 0, 0.666, 0.478], ["O", "2a", 0, 0.3593, 0.4181], ["O", "2a", 0, 0.7005, 0.7879], ["O", "4b", 0.1796, 0.8066, 0.3478]], "relaxed_in": "r²SCAN", "starting_structure": "a measured one from the Crystallography Open Database"}, "values": {"bulk_modulus_GPa": 68.7, "shear_modulus_GPa": 29.2, "young_modulus_GPa": 76.7, "poisson_ratio": 0.31, "elastically_stable": true, "elastic_constants_GPa": {"C11": 163, "C12": 59.1, "C13": 68.9, "C22": 95.0, "C23": 28.8, "C33": 99.2, "C44": 39.8, "C55": 23.3, "C66": 22.2}, "density_g_per_cm3": 4.71, "hydrostatic_bulk_modulus_GPa": 62.9, "bulk_modulus_bounds_GPa": [62.9, 74.5], "shear_modulus_bounds_GPa": [27.9, 30.4], "universal_anisotropy_index": 0.63, "bulk_over_shear_modulus": 2.36, "young_moduli_along_x_y_z_GPa": [97.3, 73.3, 69.8], "linear_compressibilities_along_x_y_z_per_TPa": [-0.15, 8.26, 7.79], "longitudinal_sound_speed_km_per_s": 4.78, "transverse_sound_speed_km_per_s": 2.49, "mean_sound_speed_km_per_s": 2.78, "debye_temperature_K": 360, "minimum_lattice_thermal_conductivity_W_per_m_K": 1.0}, "measured": ["Measured: density 4.691 g/cm³ (293 K).", "Measured: density 4.69 g/cm³ (293 K).", "Measured: density 4.691 g/cm³ (orthorhombic)."], "ground_state": {"method": "r²SCAN", "program": "dft", "energy_above_hull_meV_per_atom": 0, "magnetic_order": "none"}, "run_times": {"this_property": ["r²SCAN relaxation in a fixed cell for the elastic constants, 6 runs (12 atoms, 108 k-points): from 24 s (5 steps) to 90 s (6 steps) on 4 vCPUs, summing to 6.5 min.", "r²SCAN relaxation in a fixed cell for the elastic constants (12 atoms, 108 k-points, 2 steps): 7 s on 16 vCPUs (Intel Xeon).", "Together these used 28 vCPU-minutes."]}}